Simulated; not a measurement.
{"formula": "Y2Fe3Ru", "space_group": "P6_3/mmc", "property": "relaxed structure and formation energy", "method": {"name": "r²SCAN", "program": "dft", "known_error": "On magnetic metals in our tests, it missed measured formation enthalpies by 0.08 eV per atom and volumes by 2% on average. Its competing phases and elements may have used any of our builds. Put on one zero, their energies agreed within 0.13 meV per atom in nine of ten, but about one magnetic run in fifty ended in another state."}, "notes": ["A learned potential took the relaxation's first steps, and DFT finished it. No distortion of lower symmetry was looked for, except any that an order of spins or orbitals brings, so the crystal may be unstable against one.", "The hull is built from a list of measured and predicted phases of these elements, in the same method. Most of those were relaxed by a learned potential and then loosely by DFT, which in a few left the potential's cell as it was.", "In our tests the cohesive energies of 22 transition metals missed by 0.4 eV per atom on average, and a compound carries its elements' errors in proportion.", "The states at the Fermi level are averaged over about 0.1 eV.", "The formation energy is relative to hcp Y (ferromagnetic in r²SCAN, unlike the real metal; the moments lower that metal by about 40 meV per Y atom), ferromagnetic bcc Fe and hcp Ru.", "Our list of phases has no other structure of this formula, so none was compared.", "r²SCAN puts the magnetic metals Cr, Fe and Co too low in energy beside many of their compounds, so one that has been made can seem unstable, most of all where that element is among its competing phases. In our tests, the formation energies of CoSb, Co₂P, Zr₂Co, HfCo₂, FeGe, FeSi and Cr₃Si lay about 0.1 to 0.2 eV per atom above measured ones, but those of Pt's alloys with Cr or Fe (CrPt₃, FePt, FePt₃ and Fe₃Pt) lay about as far below.", "r²SCAN can give a metal moments that are too large, or that the real one lacks, and can choose the wrong order."], "structure": {"cell": {"a": 5.205, "c": 8.761}, "sites": [["Y", "4f", "1/3", "2/3", 0.0635], ["Fe", "6h", 0.8347, 0.6694, 0.25], ["Ru", "2a", 0, 0, 0]], "relaxed_in": "r²SCAN", "before_relaxation": {"source": "a calculated one from the Alexandria database", "space_group": "P6_3/mmc", "cell": {"a": 5.161, "c": 8.68}, "sites": [["Y", "4f", "1/3", "2/3", 0.0629], ["Fe", "6h", 0.8318, 0.6636, 0.25], ["Ru", "2a", 0, 0, 0]]}}, "values": {"formation_energy_eV_per_atom": -0.087, "energy_above_hull_meV_per_atom": 77, "cohesive_energy_eV_per_atom": 4.84, "band_gap_eV": 0.0, "states_at_fermi_level_per_eV_per_atom": 0.72, "unenhanced_sommerfeld_coefficient_mJ_per_K2_per_mol_of_atoms": 1.69, "density_g_per_cm3": 7.21, "volume_Å3_per_atom": 17.13, "magnetic_order": "ferromagnetic", "kind_of_order_is_decided_in_this_method": true, "net_moment_μB_per_formula_unit": 6.87, "dimensions_of_bonding": 3, "is_polar": false, "nearest_neighbours_Å": {"Fe–Fe": 2.58, "Fe–Ru": 2.65, "Y–Ru": 3.06}, "neighbours": {"Y": "3 Ru at 3.06 Å, 9 Fe (6 at 3.07 and 3 at 3.14 Å) and 4 Y (3 at 3.20 and 1 at 3.27 Å)", "Fe": "4 Fe (2 at 2.58 and 2 at 2.62 Å), 2 Ru at 2.65 Å and 6 Y (4 at 3.07 and 2 at 3.14 Å) [icosahedron]", "Ru": "6 Fe at 2.65 Å and 6 Y at 3.06 Å [icosahedron]"}, "lowest_mixture_of_other_formulas": [{"formula": "Fe", "share_of_atoms": 0.5}, {"formula": "Y7Ru3", "space_group": "Pnma", "share_of_atoms": 0.333, "formation_energy_eV_per_atom": -0.326, "structure_is_by_analogy": true}, {"formula": "Y3Ru2", "space_group": "I4/mmm", "share_of_atoms": 0.167, "formation_energy_eV_per_atom": -0.331, "structure_is_by_analogy": true}], "energy_above_that_mixture_meV_per_atom": 77}, "run_times": {"relaxation_and_ground_state": ["The learned potential PET-OMat, first guess at the structure, which DFT may not use (12 atoms): 9 s on 4 vCPUs (AMD EPYC).", "r²SCAN single point (12 atoms, 75 k-points, spin-polarised): 26 s on 4 vCPUs (Intel Xeon).", "r²SCAN relaxation, 3 runs (spin-polarised): from 21 s (12 atoms, 320 k-points, 7 steps) to 53 s (12 atoms, 245 k-points, 7 steps) on 16 vCPUs (AMD EPYC), summing to 1.9 min.", "r²SCAN single point, 5 runs (12 atoms, light settings): from 9 s (320 k-points) to 26 s (320 k-points, spin-polarised) on 4 vCPUs, summing to 1.7 min.", "r²SCAN single point, 9 runs (spin-polarised): from 11 s (12 atoms, 320 k-points, light settings) to 41 s (24 atoms, 300 k-points) on 16 vCPUs (AMD EPYC), summing to 3.5 min.", "r²SCAN single point with band energies (12 atoms, 600 k-points, bands at 125 k-points, spin-polarised): 26 s on 16 vCPUs (AMD EPYC).", "Together these used 1.7 vCPU-hours."]}}